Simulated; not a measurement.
{"material": "A free film of antipolar orthorhombic (Pbca) HfO2 with (001) faces, 6 layers of cations thick, at its crystal's own lattice, with 2 × (O replaced by NH) on each face of the cell", "series": ["A free film of antipolar orthorhombic (Pbca) HfO2 with (001) faces, 6 layers of cations thick, at its crystal's own lattice, with both faces ended alike. What changes is the ending.", "A free film of a compound in the phase antipolar orthorhombic (Pbca) with (001) faces, 6 layers of cations thick, at its crystal's own lattice, with 2 × (O replaced by NH) on each face of the cell. What changes is the compound."], "method": "Plane-wave PAW DFT in VASP 6.6.1, with static nuclei and a 600 eV cutoff, on a neutral periodic film of Hf24O44N4H4 with 14 Å of vacuum and a dipole correction. It was cut from the crystal's r²SCAN+rVV10 structure (indexed on a cell of 9.976, 5.215 and 5.042 Å at 90.0°, 90.0° and 90.0°), with a face of 5.215 × 9.976 Å at 90.0°. Energies are on a 2×1 k-mesh that is shifted off Γ. Levels are on a 2×2 one with Γ, which can miss a band's edge, and so are HSE06's energies, as differences from r²SCAN+rVV10's. One-shot HSE06 is HSE06's energy and levels on r²SCAN+rVV10's orbitals, without self-consistency. There is no vibrational energy, substrate or electrode. The learned potential PET-MAD, with an electrostatic term of ours, relaxed 1948 arrangements of a face on 5 cuts of the crystal, with the inside held, and then 95 whole films. It also relaxed 4 starts made from the forms that like films take at another thickness or strain, in a smaller cell or in a like compound. With steps from PET-MAD, r²SCAN+rVV10 relaxed 4 structures, and this is the lowest that keeps the phase. The others ended +0.09, +0.18 and +0.94 eV from it. No larger cell was searched, and no other phase unless this film or a like one fell into it. Every atom was free, with no symmetry. The other functionals' values are single points on that structure and on its crystal's. By our own marks, a film keeps its phase if at most a twentieth of its middle layers' bonds break, as few are new, and as vectors they lie within 0.35 Å of the crystal's on average. A bond that moves by over 1.2 Å counts as broken.", "known_errors": ["We have no measured energy for this sort of ending.", "The crystals' ionisation energies in HSE06, one-shot or self-consistent, against 9 from photoemission on oxides and GaN: 7% off on average (our mark is 10%), and 3 are too large in size; the changes between them are 71% off (mark 50%), and 24 of 27 go the right way. This missed our marks.", "A search with twice the effort, from another seed, found a lower form, by over 0.02 J/m², in 3 of 34 films with an ending or moved ions that keep their phase. The largest gain was 0.09 J/m², or 8% of their mean surface energy.", "The records give the forms so found, but a film with no such start may have missed as much.", "With hydrogen on the faces, the levels depend on which of several nearly tied arrangements is lowest. In 33 of our first 94 watered films with several forms, those within 0.1 eV of each other differed by over 0.5 eV in the vacuum's step, and by up to 1.9 eV, or 30% of an ionisation energy.", "In PBEsol, Quantum ESPRESSO's energies for each area differ from VASP's by 1.1% on average, in 82 of our bare films.", "On average over the 348 of our bare HfO2 films that had both, one-shot HSE06 differs from self-consistent HSE06 by 0.3% in the energy for each area, +0.05 eV (+0.6%) in the ionisation energy and +0.13 eV (+2.5%) in the gap.", "Another code, our DFT code, with its own PAW files, puts the polar, antipolar and tetragonal crystals' r²SCAN+rVV10 energies over the monoclinic's within 2.1 meV per cation of VASP's, and within 3.5%."], "doubts": ["It was cut through a plane of cations, which left at least one face grooved or stepped, with its outer plane only partly filled. Its layers here are equal groups of cations in order of their heights as cut, and one may span two planes.", "Some of these results are doubtful; see the notes after them."], "thickness_at_the_crystal's_density_nm": 1.51, "r²SCAN+rVV10_phase": "Of the 100 bonds that its middle has as cut, it has broken 0, and it has made 0 new. As vectors they lie 0.06 Å from the crystal's. The coordination there is 6.8. So it keeps its phase.", "energies": {"about": "The film's energy over that of its crystal and the gases, for the area of its two faces, so it's their mean. The cell takes up 4 NH3 and gives off 4 H2O, as free molecules at 0 K.", "surface_energy_J_per_m2": {"r²SCAN+rVV10": 2.619, "r²SCAN": 2.351, "PBEsol": 2.108, "LDA": 2.339, "one-shot HSE06": 2.11, "spread_as_percent_of_the_main_value": 20}, "the_compound's_usual_phase": "monoclinic (P2₁/c)", "the_film's_energy_over_that_phase's_crystal_and_the_gases_meV_per_cation": {"r²SCAN+rVV10": 732.9, "r²SCAN": 680.4, "PBEsol": 612.7, "LDA": 661.9, "one-shot HSE06": 627.9}, "its_own_crystal's_part_of_that_meV_per_cation": {"r²SCAN+rVV10": 24.0, "r²SCAN": 44.1, "PBEsol": 42.3, "LDA": 28.9, "one-shot HSE06": 56.9}, "coverage": "3.84 × (O replaced by NH) per nm²", "energy_of_the_change_from_the_bare_film_eV": {"for": "each (O replaced by NH)", "r²SCAN+rVV10": 0.665, "r²SCAN": 0.692, "PBEsol": 0.549, "LDA": 0.528, "one-shot HSE06": 0.578, "methods_agree_on_the_sign": "yes"}}, "r²SCAN+rVV10_stress": {"about": "The film's stress beyond its crystal's, as the mean of its two faces. It's positive where a face would shrink, and x is along the cell's first axis.", "surface_stress_N_per_m": {"xx": -2.15, "yy": 0.93, "xy": -0.3}}, "levels_eV": {"the_top's_vacuum_over_the_bottom's": {"r²SCAN+rVV10": 0.0, "r²SCAN": 0.0, "PBEsol": 0.0, "LDA": 0.0}, "about_the_edges": "Against the vacuum beside each face. The film's own edges are its last filled and first empty levels, wherever in the film they lie. The crystal's edges are those of the bulk, placed by the mean potential at the middle layers' cations, so they leave out surface states and confinement.", "the_film's_own_edges": {"r²SCAN+rVV10": {"top": {"ionisation_energy": 6.03, "electron_affinity": 2.15}, "bottom": {"ionisation_energy": 6.04, "electron_affinity": 2.15}, "gap": 3.89}, "one-shot HSE06": {"top": {"ionisation_energy": 6.7, "electron_affinity": 1.71}, "bottom": {"ionisation_energy": 6.7, "electron_affinity": 1.71}, "gap": 4.98}}, "the_crystal's_edges": {"r²SCAN+rVV10": {"top": {"ionisation_energy": 6.83, "electron_affinity": 1.9}, "bottom": {"ionisation_energy": 6.83, "electron_affinity": 1.9}, "gap": 4.92}, "one-shot HSE06": {"top": {"ionisation_energy": 7.59, "electron_affinity": 1.41}, "bottom": {"ionisation_energy": 7.59, "electron_affinity": 1.41}, "gap": 6.18}}, "change_in_the_crystal's_ionisation_energy_from_the_bare_film_as_the_faces'_mean": {"r²SCAN+rVV10": -1.05, "one-shot HSE06": -1.05, "methods_agree_on_the_sign": "yes"}}, "r²SCAN+rVV10_structure": {"about": "Coordinations are Hoppe's effective ones, with their weighted bond lengths. An anion's charge is Bader's, with its hydrogens'. A face's anions are those down to 1.2 Å under its outer layer of cations.", "space_group_within_0.05_A": "Pc", "its_cut_leaves_two_like_faces": true, "the_crystal": {"coordination": 6.9, "bond_A": 2.132, "bader_charge_e": 2.66, "anions": ["8 O on 3 cations at 2.10 Å, -1.32 e", "8 O on 4 cations at 2.17 Å, -1.34 e"]}, "layers_of_cations_from_the_top": {"coordination": [5.8, 6.7, 6.8, 6.8, 6.7, 5.8], "bond_A": [2.097, 2.136, 2.132, 2.132, 2.136, 2.097], "bader_charge_e": [2.55, 2.62, 2.66, 2.66, 2.62, 2.55]}, "each_face's_anions_and_any_foreign_ones_inside": {"top": ["1 N on 4 cations at 2.11 Å, -1.67 e", "1 NH2 on 2 cations at 2.27 Å, -0.61 e", "1 O on 2 cations at 1.99 Å, -1.27 e", "4 O on 3 cations at 2.10 Å, -1.30 e", "1 O on 4 cations at 2.16 Å, -1.33 e"], "bottom": ["1 N on 4 cations at 2.11 Å, -1.67 e", "1 NH2 on 2 cations at 2.27 Å, -0.61 e", "1 O on 2 cations at 1.99 Å, -1.27 e", "4 O on 3 cations at 2.10 Å, -1.30 e", "1 O on 4 cations at 2.16 Å, -1.33 e"]}, "cell_A": [[5.215, 0.0, 0.0], [0.0, 9.976, 0.0], [0.0, 0.0, 32.5]], "fractional_positions": {"H": "0.0929 0.7788 0.7849; 0.3626 0.6937 0.7815; 0.3625 0.1938 0.2185; 0.0929 0.2789 0.2151", "N": "0.2192 0.7364 0.7650; 0.2048 0.7453 0.6795; 0.2048 0.2453 0.3205; 0.2192 0.2365 0.2350", "O": "0.7217 0.7584 0.7523; 0.2163 0.0076 0.6963; 0.7124 0.4971 0.6956; 0.1959 0.4838 0.6947; 0.6981 0.0043 0.6937; 0.7024 0.7518 0.6741; 0.6103 0.2896 0.6385; 0.1113 0.2086 0.6379; 0.2630 0.9757 0.6165; 0.7614 0.5223 0.6162; 0.2331 0.4732 0.6157; 0.7353 0.0245 0.6155; 0.3789 0.7040 0.5957; 0.8812 0.7942 0.5955; 0.3742 0.2080 0.5595; 0.8735 0.2901 0.5594; 0.2383 0.9756 0.5392; 0.7379 0.5220 0.5390; 0.2614 0.4753 0.5384; 0.7614 0.0226 0.5383; 0.6236 0.7895 0.5181; 0.1232 0.7080 0.5179; 0.1232 0.2080 0.4821; 0.6236 0.2895 0.4819; 0.7614 0.5226 0.4617; 0.2614 0.9753 0.4616; 0.7379 0.0220 0.4610; 0.2383 0.4756 0.4608; 0.8735 0.7901 0.4406; 0.3742 0.7080 0.4405; 0.8812 0.2942 0.4045; 0.3789 0.2041 0.4043; 0.7352 0.5245 0.3845; 0.2331 0.9732 0.3843; 0.7613 0.0223 0.3839; 0.2629 0.4757 0.3836; 0.1113 0.7086 0.3621; 0.6103 0.7896 0.3615; 0.7024 0.2518 0.3259; 0.6981 0.5044 0.3063; 0.1959 0.9839 0.3053; 0.7124 0.9972 0.3044; 0.2163 0.5077 0.3037; 0.7216 0.2584 0.2477", "Hf": "0.9538 0.6458 0.7183; 0.4600 0.8507 0.7177; 0.9684 0.9045 0.6573; 0.4507 0.5914 0.6572; 0.4573 0.1088 0.6545; 0.9546 0.3889 0.6544; 0.0325 0.1151 0.5782; 0.5333 0.3834 0.5781; 0.5372 0.8776 0.5765; 0.0348 0.6202 0.5763; 0.4647 0.1126 0.5011; 0.9652 0.3853 0.5009; 0.9652 0.8853 0.4991; 0.4647 0.6126 0.4990; 0.0347 0.1202 0.4237; 0.5372 0.3776 0.4235; 0.5333 0.8834 0.4219; 0.0325 0.6151 0.4218; 0.9546 0.8889 0.3456; 0.4572 0.6088 0.3455; 0.4507 0.0914 0.3428; 0.9684 0.4046 0.3427; 0.4600 0.3507 0.2823; 0.9538 0.1458 0.2817"}}, "notes_on_the_results": {"doubts": ["The bare film that its change counts from is only metastable, 0.16 J/m² over one that has left the phase, in r²SCAN+rVV10."]}, "run_times": ["a crystal's r²SCAN+rVV10 relaxation in VASP, with steps from PET-MAD, 2 runs (12 to 24 atoms): 473 to 482 s each on 16 vCPUs (AMD EPYC).", "a search of the faces with the learned potential PET-MAD, 13 runs (72 to 76 atoms): 257 to 755 s each on 16 vCPUs (AMD EPYC, Intel Xeon).", "a film's r²SCAN+rVV10 relaxation in VASP, with steps from PET-MAD, 9 runs (72 to 76 atoms): 733 to 1,155 s each on 16 vCPUs (AMD EPYC, Intel Xeon).", "relaxations with the learned potential PET-MAD, 6 runs (72 to 76 atoms): 40 to 161 s each on 8 vCPUs (AMD EPYC, Intel Xeon).", "a film's single points in VASP, in r²SCAN+rVV10, r²SCAN, PBEsol and the LDA, with Bader's charges by critic2, 2 runs (72 to 76 atoms): 1,629 to 1,790 s each on 16 vCPUs (AMD EPYC, Intel Xeon).", "a film's one-shot HSE06 single point in VASP, after one in r²SCAN+rVV10, 2 runs (72 to 76 atoms): 1,063 to 1,204 s each on 32 vCPUs (AMD EPYC).", "a crystal's single points in VASP, in r²SCAN+rVV10, r²SCAN, PBEsol and the LDA, with Bader's charges by critic2 (24 atoms): 298 s on 8 vCPUs (AMD EPYC).", "a crystal's one-shot HSE06 single point in VASP, after one in r²SCAN+rVV10, 2 runs (24 atoms): 238 to 265 s each on 16 vCPUs (AMD EPYC, Intel Xeon).", "a crystal's single points in VASP, in r²SCAN+rVV10, r²SCAN, PBEsol and the LDA, with Bader's charges by critic2, 2 runs (12 to 24 atoms): 176 to 325 s each on 16 vCPUs (AMD EPYC).", "a crystal's one-shot HSE06 single point in VASP, after one in r²SCAN+rVV10 (12 atoms): 135 s on 8 vCPUs (AMD EPYC).", "a molecule's r²SCAN+rVV10 relaxation in VASP, and its single points in the other functionals, 2 runs (3 to 4 atoms): 344 to 457 s each on 16 vCPUs (AMD EPYC, Intel Xeon)."]}